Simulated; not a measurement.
{"formula": "CsCOF3", "space_group": "P2_1/c", "property": "lattice thermal conductivity", "of": {"temperature_K": 300}, "method": {"name": "the phonons' Boltzmann equation with three-phonon, four-phonon and isotope scattering, and wave-like tunnelling between branches, on forces from r²SCAN", "program": "The DFT code, phono3py 4.13 and FourPhonon 1.3, with our own scripts for the force constants", "known_error": "In our tests near 300 K, some in PBEsol, crystals that were too anharmonic for this method or had imaginary modes came out at 0.3 to 4 times the measured value."}, "notes": ["The crystal is taken as perfectly ordered, and any mixing of its elements on one kind of site, as in a solid solution, would usually lower the conductivity, and greatly if their masses differ widely.", "An element's sites are numbered in the order in which the structure lists them.", "Wavevectors q are in the reciprocal axes of the conventional cell.", "The remaining notes are on the crystal's structure and ground state.", "The gap of a halide in r²SCAN is typically 25 to 35% too narrow, by our tests."], "caution": "Some of these results are doubtful; see the notes after them.", "structure": {"cell": {"a": 5.906, "b": 7.764, "c": 9.513, "beta": 90.67}, "sites": [["Cs", "4e", 0.2289, 0.1567, 0.1811], ["C", "4e", 0.2397, 0.7062, 0.0645], ["O", "4e", 0.0689, 0.7076, 0.5818], ["F", "4e", 0.2659, 0.6282, 0.9324], ["F", "4e", 0.2746, 0.5668, 0.1582], ["F", "4e", 0.4504, 0.703, 0.5797]], "relaxed_in": "r²SCAN", "starting_structure": "a calculated one from the Materials Project"}, "values": {"conductivity_W_per_m_K": null}, "ground_state": {"method": "r²SCAN", "program": "dft", "energy_above_hull_meV_per_atom": 0, "magnetic_order": "none"}, "notes_on_the_results": {"notes": ["The conductivity isn't settled, since at 300 K the calculated widths of its phonons are on average 75.9% of their frequencies, counting none as over 100%, and we trust this perturbation theory only up to 8%. Without four-phonon scattering, whose calculated rates are unsure once they are so high, the mean width would be 15.0%. The fitted force constants give no imaginary phonon.", "The solution itself came to 2.30 W/(m K), as a mean over directions. That and the figures below may be far off, and count as no values. In our tests, crystals that were too anharmonic mostly came out at 0.4 to 0.9 times their measured conductivities, but CuI at 4 times. The force constants were fitted to the forces in 70 randomly displaced supercells, with Born charges found by perturbation theory with r²SCAN.", "By direction, the solution came to 2.47 W/(m K) along a, 2.03 along b and 2.40 along c, and its principal values are 2.03, 2.25 and 2.61. The lowest lies along b.", "The heat capacity is 1.63 MJ/(m³ K). In displacements as large as classical thermal motion's, the cubic forces are 15% of the harmonic ones. The strongest bonds set that figure, which says little of a loosely held atom. Over all the modes, most of which carry little heat, the phonons' widths are on average 75.9% of their frequencies, and would be 15.0% without four-phonon scattering. Four-phonon collisions make 88% of the scattering of those that carry the heat.", "Half of the heat is carried by phonons below 57 cm⁻¹, and nine tenths below 934, in a spectrum that reaches 1629 and whose widest gap runs from 978 to 1572. Half is carried by free paths of over 0.08 nm, in modes that hold 1.7% of the heat capacity. Half is carried by phonons that are faster than 1.2 km/s, and half by those that live longer than 0.06 ps. These medians follow whichever modes still carry the heat, so more scattering can raise them.", "By frequency, in steps of 100 cm⁻¹ from zero, the shares of the heat are 59, 4, 0, 0, 5, 1, 0, 0, 12 and 17%, with 1% above 1000. By branch, counted from the lowest at each wavevector, the first 6 carry 15, 24, 2, 2, 1 and 1%, and the other 66 together 56%.", "These are the 8 modes with the largest shares of the heat on this mesh of 245 wavevectors, each with its number of equivalent wavevectors, its frequency, speed and lifetime, and their joint share: branch 2 at q = (0, 1/7, 0), ×2, 8 cm⁻¹, 1.3 km/s, 2.3 ps, 9.9%; branch 1 at q = (1/7, 0, 0), ×2, 8 cm⁻¹, 1.0 km/s, 0.79 ps, 3.3%; branch 2 at q = (1/7, 0, 0), ×2, 13 cm⁻¹, 1.6 km/s, 0.26 ps, 2.7%; branch 2 at q = (0, 1/7, 1/5), ×4, 14 cm⁻¹, 1.6 km/s, 0.19 ps, 2.5%; branch 2 at q = (0, 0, 1/5), ×2, 11 cm⁻¹, 1.5 km/s, 0.29 ps, 2.1%; branch 67 at q = (1/7, 1/7, 1/5), ×4, 939 cm⁻¹, 5.6 km/s, 0.07 ps, 1.9%; branch 1 at q = (0, 0, 1/5), ×2, 9 cm⁻¹, 1.2 km/s, 0.30 ps, 1.5%; branch 1 at q = (0, 1/7, 0), ×2, 5 cm⁻¹, 0.89 km/s, 0.56 ps, 1.2%. The modes nearest Γ also stand for the longer waves that the mesh misses, so their shares, and those of the lowest frequencies, depend on the mesh. The four-phonon rates are sampled at random, so the lifetime and share of a mode that is scattered mostly that way can be far off.", "It would be 5% higher without four-phonon scattering, the same with one isotope of each element, and the same by relaxation times. Tunnelling between modes gives 100% of it, or 2.3 W/(m K), which is left out of the shares of the heat above. In grains of 100 nm, whose walls scatter every phonon, it is 2.30 W/(m K), or 100% as much. That includes 2.3 W/(m K) of tunnelling, which was calculated again with the walls' scattering added to the modes' widths. Of the heat in those grains, tunnelling aside, half is carried below 57 cm⁻¹ and nine tenths below 934, and the lowest three branches carry 41%. With tunnelling, the conductivity within such a grain is 2.47 W/(m K) along a, 2.03 along b and 2.40 along c. Tunnelling isn't calculated again for the mean values without four-phonon scattering and with one isotope of each element, but is held at 2.3 W/(m K).", "By the fitted force constants, the lowest optical mode at Γ is 22 cm⁻¹, with 67% of its kinetic energy on F (35% on F1 and 28% on F2) and 25% on Cs; and the lowest mode of the waves that double the cell, at q = (0, 1/2, 0), is 18 cm⁻¹, with 48% of its kinetic energy on Cs and 42% on F (20% on F1 and 15% on F2). Under 40 cm⁻¹ the fit can be off by tens of cm⁻¹, and can hide a weak instability. A mode can be low because its atoms are heavy, so these shares needn't show which atom is held most loosely.", "At 300 K its phonons are strongly damped. Heat then also shifts their frequencies, which is left out, and can change the value by a third or more. The widths and the four-phonon share may be too high, and the conductivity too low, since the crystal has stiff bonds, with phonons up to 1629 cm⁻¹, and where such bonds swing, as in a molecular ion, this method can overstate four-phonon scattering.", "A separate calculation of its harmonic spectrum, by frozen waves, found no imaginary mode at its own wavevectors."]}, "run_times": {"this_property": ["Drawing of randomly displaced supercells: 3 s on 4 vCPUs (AMD EPYC).", "r²SCAN single point, 74 runs: from 6 s (72 atoms, 3 k-points) to 29 s (120 atoms, 6 k-points) on 16 vCPUs (AMD EPYC), summing to 17 min.", "r²SCAN DFPT permittivity and Born charges with their ground state (24 atoms, 24 k-points, further k-points of its own for the field's response): 20 s on 16 vCPUs (AMD EPYC).", "phono3py and FourPhonon, phonon Boltzmann transport with three-phonon scattering and randomly sampled four-phonon processes, after a fit of force constants to given forces (24 atoms, 245 three-phonon q-points): 5.4 min on 16 vCPUs (Intel Xeon).", "Together these used 6.1 vCPU-hours."]}}